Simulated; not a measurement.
{"formula": "KNpVO6", "space_group": "C2", "property": "relaxed structure and formation energy", "method": {"name": "r²SCAN", "program": "dft", "known_error": "On compounds of Pa to Cm in our tests, with or without rVV10, it missed over 50 measured formation enthalpies by 0.07 to 0.08 eV per atom and 147 volumes by 2.2% on average."}, "notes": ["A learned potential took the relaxation's first steps, and DFT finished it. No distortion of lower symmetry was looked for, except any that an order of spins or orbitals brings, so the crystal may be unstable against one.", "The values with spin–orbit coupling rest on a further run, with no atom moved and the spins started along c. All the others leave it out. With Pa to Cm we haven't tested the coupling's effect on the formation energy against measurement, and it can differ much between functionals and between programs.", "The hull is built from a list of measured and predicted phases of these elements, in the same method. Most of those were relaxed by a learned potential and then loosely by DFT, which in a few left the potential's cell as it was.", "In our tests the cohesive energies of 22 transition metals missed by 0.4 eV per atom on average, and a compound carries its elements' errors in proportion.", "In our tests the cohesive energies of Th to Cm missed by up to 1 eV per atom.", "A label such as O1 counts that element's sites, in the structure's order.", "The formation energy is relative to bcc K, α-Np, bcc V and O₂ molecules.", "Our list of phases has no other structure of this formula, so none was compared.", "A partly filled 5f shell has several states in r²SCAN, and a calculation can end in one that is up to 0.1 eV per atom above the lowest, with another gap and another ranking of the magnetic orders.", "The moments on neptunium are the spins alone, without the orbital moment, which opposes the spin and is usually as large or larger. The real moments on neptunium, and their order, may be quite different, or they may vanish.", "Neptunium has no stable isotope, so this crystal is radioactive.", "With spin–orbit coupling a gap in r²SCAN is usually too narrow, so it needn't be nearer the real one than the gap without.", "r²SCAN can choose the wrong magnetic order, or give one to a crystal that really has none."], "caution": "Some of these results are doubtful; see the notes after them.", "structure": {"cell": {"a": 4.969, "b": 11.104, "c": 5.715, "beta": 96.64}, "sites": [["K", "2a", 0, 0, 0], ["Np", "2b", 0, 0.6973, 0.5], ["V", "2b", 0, 0.4177, 0.5], ["O", "4c", 0.1407, 0.5204, 0.3301], ["O", "4c", 0.2396, 0.8389, 0.3402], ["O", "4c", 0.2389, 0.1969, 0.2592]], "relaxed_in": "r²SCAN", "before_relaxation": {"source": "a calculated one from the Alexandria database", "space_group": "C2", "cell": {"a": 5.139, "b": 11.061, "c": 5.823, "beta": 95.54}, "sites": [["K", "2a", 0, 0, 0], ["Np", "2b", 0, 0.695, 0.5], ["V", "2b", 0, 0.4118, 0.5], ["O", "4c", 0.1419, 0.518, 0.332], ["O", "4c", 0.242, 0.8337, 0.3405], ["O", "4c", 0.2487, 0.195, 0.2586]]}}, "values": {"formation_energy_eV_per_atom": -2.736, "energy_above_hull_meV_per_atom": 7, "cohesive_energy_eV_per_atom": 5.73, "band_gap_eV": 1.23, "gap_is_direct": false, "least_direct_gap_eV": 1.25, "density_g_per_cm3": 4.49, "volume_Å3_per_atom": 17.4, "magnetic_order": "ferromagnetic", "kind_of_order_is_decided_in_this_method": false, "net_moment_μB_per_formula_unit": 1.0, "formation_energy_with_spin_orbit_eV_per_atom": -2.75, "band_gap_with_spin_orbit_eV": 0.97, "dimensions_of_bonding": 3, "is_polar": true, "nearest_neighbours_Å": {"V–O": 1.7, "Np–O": 1.78, "K–O": 2.75}, "neighbours": {"K": "6 O (2 at 2.75, 2 at 2.80 and 2 at 2.82 Å) [KO₆ octahedron, angles 79 to 106°; 2 more O at 3.52 Å]", "Np": "6 O (2 at 1.78, 2 at 2.23 and 2 at 2.33 Å, the nearest two 180° apart)", "V": "4 O (2 at 1.70 and 2 at 1.73 Å) [VO₄ tetrahedron, angles 96 to 119°]", "O1": "1 V at 1.70 Å, 1 Np at 2.33 Å and 1 K at 2.75 Å", "O2": "1 V at 1.73 Å, 1 Np at 2.23 Å and 1 K at 2.80 Å", "O3": "1 Np at 1.78 Å and 1 K at 2.82 Å"}, "shortest_distances_of_other_pairs_Å": {"Np–V": 3.1, "K–V": 3.68}, "lowest_mixture_of_other_formulas": [{"formula": "K3V5O14", "space_group": "P31m", "share_of_atoms": 0.489, "formation_energy_eV_per_atom": -2.544, "structure_is_from": "the Materials Project"}, {"formula": "NpO3", "space_group": "I4/mcm", "share_of_atoms": 0.267, "formation_energy_eV_per_atom": -2.971, "structure_is_by_analogy": true}, {"formula": "K2Np2O7", "space_group": "Imma", "share_of_atoms": 0.244, "formation_energy_eV_per_atom": -2.895, "structure_is_from": "Alexandria"}], "energy_above_that_mixture_meV_per_atom": 7}, "notes_on_the_results": {"notes": ["Another state ties with parallel spins, which are shown by convention.", "The lowest orders that were compared lie within 1 meV per magnetic atom of each other, so in this method the crystal would order only below about 10 K, if at all, unless other pairs of spins couple more strongly.", "Through its 6 O, Np shares an edge with 1 V, and corners with 2 V. Through its 4 O, V shares an edge with 1 Np, and corners with 2 Np. That count leaves out K.", "The magnetic order is undecided, since the lowest states are too close to rank with confidence.", "The gap depends on the order: in r²SCAN and on the same k-points, another state, with opposed spins and no net moment, has a gap that is 0.10 eV wider.", "The band gap is indirect, from the zone-boundary point k = (0, 1, 0) to Γ. Both edges of the gap belong to the majority spin. The least direct gap within one spin lies at Γ. r²SCAN puts the filled 5f levels of neptunium too high and the empty ones too low, so the real gap may be much wider than r²SCAN's, as it was by 1.5 to 2 eV in our tests of three dioxides. Here k is in the reciprocal axes of the conventional cell."]}, "run_times": {"relaxation_and_ground_state": ["The learned potential PET-OMat, first guess at the structure, which DFT may not use (9 atoms): 8 s on 4 vCPUs (Intel Xeon).", "r²SCAN single point, 11 runs: from 14 s (9 atoms, 45 k-points, light settings) to 99 s (9 atoms, 60 k-points, spin-polarised) on 4 vCPUs (Intel Xeon), summing to 7.5 min.", "r²SCAN single point, 8 runs (spin-polarised): from 17 s (18 atoms, 20 k-points, light settings) to 52 s (18 atoms, 120 k-points) on 16 vCPUs, summing to 4.0 min.", "r²SCAN relaxation (9 atoms, 60 k-points, spin-polarised, 10 steps): 82 s on 16 vCPUs (Intel Xeon).", "r²SCAN single point with band energies, 2 runs (9 atoms, 240 k-points, spin-polarised): 38 s (bands at 10 k-points) and 58 s (bands at 110 k-points) on 16 vCPUs (Intel Xeon).", "r²SCAN single point with band energies (9 atoms, 45 k-points, bands at 15 k-points, spin-polarised): 32 s on 4 vCPUs (Intel Xeon).", "r²SCAN+SOC single point with band energies, 2 runs (9 atoms, 45 k-points): 29 s (bands at 15 k-points) and 2.8 min (with a search for the band edges over many further k-points) on 16 vCPUs.", "Together these used 3.3 vCPU-hours."]}}